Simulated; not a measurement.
{"formula": "C2H6Br3InSe", "space_group": "Pnma", "property": "electric field gradients and quadrupole couplings", "method": {"name": "r²SCAN+rVV10", "program": "dft", "known_error": "In our tests on 74 crystals, 83 quadrupole couplings of various elements lay typically 10% from the measured ones, and within 25% four times in five, though small ones can be far off."}, "notes": ["The gradients are for atoms at rest. Vzz is the tensor's principal value of largest size. A coupling is the size of eQVzz/h, for the isotope's tabulated quadrupole moment Q (Stone, IAEA, INDC(NDS)-0833, 2021). A site's number counts its element's sites in the structure's order.", "Spin–orbit coupling is left out, which can move the gradients at and beside In. In our tests it moved some heavy elements' by next to nothing, and Bi's in Bi₂Se₃ by over half.", "Our tests had no ²H. Where water or a CH₃, NH₃ or NH₄ group turns, a measured coupling is an average, and can be far smaller.", "The remaining notes are on the crystal's structure and ground state.", "In a crystal of molecules, the gap in r²SCAN+rVV10 was typically 35 to 45% narrower than by G₀W₀ in our tests."], "structure": {"cell": {"a": 13.412, "b": 10.157, "c": 6.726}, "sites": [["In", "4c", 0.2359, 0.25, 0.1676], ["C", "8d", 0.0673, 0.1078, 0.8266], ["H", "8d", 0.0211, 0.1263, 0.9565], ["H", "8d", 0.0237, 0.1081, 0.6902], ["H", "8d", 0.1089, 0.0166, 0.8409], ["Se", "4c", 0.1641, 0.25, 0.7993], ["Br", "4c", 0.4234, 0.25, 0.1637], ["Br", "8d", 0.1708, 0.0433, 0.3297]], "relaxed_in": "r²SCAN+rVV10", "starting_structure": "a measured one from the Crystallography Open Database"}, "values": {"sites": {"In": {"Vzz_1e21_V_per_m2": 2.71, "asymmetry": 0.19, "isotope": "115In", "quadrupole_coupling_size_MHz": 50.7, "highest_NQR_line_MHz": 8.42}, "C": {"Vzz_1e21_V_per_m2": 3.54, "asymmetry": 0.04}, "H1": {"Vzz_1e21_V_per_m2": 2.79, "asymmetry": 0.04, "isotope": "2H", "quadrupole_coupling_size_MHz": 0.193, "highest_NQR_line_MHz": 0.147}, "H2": {"Vzz_1e21_V_per_m2": 2.78, "asymmetry": 0.04, "isotope": "2H", "quadrupole_coupling_size_MHz": 0.192, "highest_NQR_line_MHz": 0.146}, "H3": {"Vzz_1e21_V_per_m2": 2.81, "asymmetry": 0.04, "isotope": "2H", "quadrupole_coupling_size_MHz": 0.194, "highest_NQR_line_MHz": 0.148}, "Se": {"Vzz_1e21_V_per_m2": -29.5, "asymmetry": 0.69}, "Br1": {"Vzz_1e21_V_per_m2": 37.3, "asymmetry": 0.13, "Vzz_axis": "along a (towards a neighbouring In)", "isotope": "79Br", "quadrupole_coupling_size_MHz": 279, "highest_NQR_line_MHz": 140}, "Br2": {"Vzz_1e21_V_per_m2": 37.6, "asymmetry": 0.05, "Vzz_axis": "towards a neighbouring In", "isotope": "79Br", "quadrupole_coupling_size_MHz": 281, "highest_NQR_line_MHz": 140}}}, "ground_state": {"method": "r²SCAN+rVV10", "program": "dft", "energy_above_hull_meV_per_atom": 43, "magnetic_order": "none"}, "notes_on_the_results": {"notes": ["By Löwdin's projections, Br1's p orbital along the axis of Vzz holds 1.58 electrons, and the two across it 1.92 each on average; Br2's p orbital along the axis of Vzz holds 1.58 electrons, and the two across it 1.92 each on average. These counts move charge from anions to cations, so they compare only between sites with like neighbours, and to about 0.03 electron. In our tests such counts followed large changes of a gradient, but not always those of about 10%."]}, "run_times": {"this_property": ["r²SCAN+rVV10 single point with electric field gradients (52 atoms, 54 k-points): 22 s on 16 vCPUs (Intel Xeon).", "r²SCAN+rVV10 single point (52 atoms, 54 k-points): 56 s on 16 vCPUs (Intel Xeon).", "Together these used 21 vCPU-minutes."]}}